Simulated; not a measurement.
{"formula": "SrTiSiO5", "space_group": "C2/c", "property": "elastic stiffness", "method": {"name": "r²SCAN, from the stresses under strains of about 1% with the atoms relaxed, at 0 K", "program": "dft", "known_error": "In our tests of r²SCAN on semiconductors and insulators without moments, the bulk modulus was typically 6% from the measured one (167 crystals), and the shear modulus 4%, mostly too high (57)."}, "notes": ["The constants are the independent ones, in Voigt's notation, with x along a and y in the plane of a and b.", "The first three moduli are a polycrystal's, as Hill's means of Reuss's and Voigt's bounds, and they give the sound speeds and the Debye temperature. The hydrostatic bulk modulus is a single crystal's, in the limit of zero pressure. The minimum conductivity is Cahill's estimate of what vibrations alone would carry in the same solid fully disordered, at high temperature, and isn't the crystal's.", "An elastically stable crystal can still have unstable vibrations.", "The remaining notes are on the crystal's structure and ground state.", "In a wide-gap oxide of Ti, V, Nb, Ta, Mo or W, the gap in r²SCAN is typically 0 to 15% below the measured edge of absorption, by our tests."], "caution": "Some of these results are doubtful; see the notes after them.", "values": {"bulk_modulus_GPa": 140, "shear_modulus_GPa": 60.6, "young_modulus_GPa": 159, "poisson_ratio": 0.31, "elastically_stable": true, "elastic_constants_GPa": {"C11": 231, "C12": 74.8, "C13": 71.1, "C22": 326, "C23": 91.1, "C33": 259, "C44": 23.7, "C55": 97.6, "C66": 69.6, "C15": 52.1, "C25": 7.8, "C35": -23.6, "C46": 20.7}, "density_g_per_cm3": 4.15, "hydrostatic_bulk_modulus_GPa": 137, "bulk_modulus_bounds_GPa": [137, 143], "shear_modulus_bounds_GPa": [44.4, 76.8], "universal_anisotropy_index": 3.7, "bulk_over_shear_modulus": 2.31, "young_moduli_along_x_y_z_GPa": [170, 282, 206], "linear_compressibilities_along_x_y_z_per_TPa": [3.43, 1.7, 2.19], "longitudinal_sound_speed_km_per_s": 7.29, "transverse_sound_speed_km_per_s": 3.82, "mean_sound_speed_km_per_s": 4.27, "debye_temperature_K": 553, "minimum_lattice_thermal_conductivity_W_per_m_K": 1.6}, "structure": {"cell": {"a": 6.701, "b": 8.917, "c": 7.115, "beta": 113.64}, "sites": [["Sr", "4e", 0, 0.3314, 0.25], ["Ti", "4a", 0, 0, 0], ["Si", "4e", 0, 0.6858, 0.25], ["O", "4e", 0, 0.0611, 0.25], ["O", "8f", 0.0929, 0.2091, 0.6133], ["O", "8f", 0.1892, 0.4262, 0.9047]], "relaxed_in": "r²SCAN", "starting_structure": "a calculated one from the Alexandria database"}, "ground_state": {"method": "r²SCAN", "program": "dft", "energy_above_hull_meV_per_atom": 4, "magnetic_order": "none"}, "notes_on_the_results": {"notes": ["The crystal is so anisotropic that its polycrystal's shear modulus, and what follows from that, is only a rough guide."]}, "run_times": {"this_property": ["r²SCAN relaxation in a fixed cell for the elastic constants, 9 runs (16 atoms, 100 k-points): from 9 s (1 step) to 32 s (5 steps) on 16 vCPUs (Intel Xeon), summing to 2.8 min."]}}